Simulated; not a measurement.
{"formula": "Eu2BN2I", "space_group": "P2_1/m", "property": "electronic permittivity and Born charges", "method": {"name": "HSE06 perturbation theory, with the ions held, on the structure from r²SCAN, in its magnetic order", "program": "dft", "known_error": "In our tests of HSE06 on 15 magnetic insulators, beside four in which it gave no value or didn't finish, the electronic permittivity was typically 6% from the measured one, and no crystal's mean error was much over 10%, except in two compounds of Eu, whose values were 20 and 51% too high."}, "notes": ["The indices and the reflectance, at normal incidence, hold well below the gap and above the vibrations, and the polarisability is by Clausius and Mossotti's relation. A single permittivity is a mean over directions, and the single index and the reflectance follow from the mean electronic permittivity. The principal indices are listed lowest first, and the birefringence is their spread.", "Tensors have x along a and y in the plane of a and b, and a Born tensor is that of the atom at its site's listed position, with a row for each direction of the field. An element's sites are numbered in the structure's order.", "The structure's stability wasn't tested in HSE06.", "The remaining notes are on the crystal's structure and ground state.", "r²SCAN can make the volume of a compound of divalent Eu 5% too small.", "r²SCAN puts europium's filled 4f states too high, so the real gap may be much wider than r²SCAN's.", "The ground state's two gaps alone don't show whether spin–orbit coupling has inverted the bands.", "With spin–orbit coupling a gap in r²SCAN is usually too narrow, unless the bands are inverted, so it needn't be nearer the real one than the gap without.", "r²SCAN can choose the wrong magnetic order, or give one to a crystal that really has none."], "caution": "Some of these results are doubtful; see the notes after them.", "values": {"electronic_permittivity": 4.29, "refractive_index": 2.07, "principal_refractive_indices": [2.054, 2.062, 2.094], "birefringence": 0.04, "reflectance_below_the_gap": 0.122, "electronic_polarisability_Å3_per_formula_unit": 17.1, "electronic_permittivity_tensor": [[4.36, 0, 0.05], [0, 4.22, 0], [0.05, 0, 4.28]], "born_charges_e": [{"site": "Eu1", "mean": 2.46, "tensor": [[2.16, 0, -0.09], [0, 2.72, 0], [-0.12, 0, 2.51]]}, {"site": "Eu2", "mean": 2.42, "tensor": [[2.17, 0, 0.18], [0, 2.64, 0], [-0.1, 0, 2.46]]}, {"site": "Eu3", "mean": 2.44, "tensor": [[2.24, 0, 0.02], [0, 2.62, 0], [0.22, 0, 2.45]]}, {"site": "Eu4", "mean": 2.45, "tensor": [[2.18, 0, 0.25], [0, 2.67, 0], [0.25, 0, 2.49]]}, {"site": "B1", "mean": 1.26, "tensor": [[2.64, 0, 1.92], [0, -0.2, 0], [2.06, 0, 1.35]]}, {"site": "B2", "mean": 1.09, "tensor": [[2.46, 0, -1.53], [0, -0.13, 0], [-1.54, 0, 0.95]]}, {"site": "N1", "mean": -2.5, "tensor": [[-2.84, 0, -0.83], [0, -2.05, 0], [-0.87, 0, -2.62]]}, {"site": "N2", "mean": -2.41, "tensor": [[-2.81, 0, -0.76], [0, -1.96, 0], [-0.79, 0, -2.47]]}, {"site": "N3", "mean": -2.35, "tensor": [[-2.83, 0, 0.45], [0, -2.03, 0], [0.35, 0, -2.19]]}, {"site": "N4", "mean": -2.36, "tensor": [[-2.66, 0, 0.38], [0, -1.94, 0], [0.56, 0, -2.49]]}, {"site": "I1", "mean": -1.24, "tensor": [[-1.36, 0, -0.01], [0, -1.17, 0], [0.02, 0, -1.19]]}, {"site": "I2", "mean": -1.26, "tensor": [[-1.36, 0, 0.02], [0, -1.18, 0], [-0.03, 0, -1.26]]}]}, "structure": {"cell": {"a": 10.22, "b": 4.117, "c": 13.045, "beta": 91.71}, "sites": [["Eu", "2e", 0.0782, 0.25, 0.4029], ["Eu", "2e", 0.1953, 0.25, 0.8858], ["Eu", "2e", 0.6015, 0.25, 0.3258], ["Eu", "2e", 0.6551, 0.25, 0.8659], ["B", "2e", 0.1619, 0.25, 0.648], ["B", "2e", 0.5801, 0.25, 0.102], ["N", "2e", 0.0524, 0.25, 0.5892], ["N", "2e", 0.2712, 0.25, 0.7081], ["N", "2e", 0.4743, 0.25, 0.1604], ["N", "2e", 0.6927, 0.25, 0.0516], ["I", "2e", 0.076, 0.25, 0.1417], ["I", "2e", 0.6527, 0.25, 0.5951]], "relaxed_in": "r²SCAN", "starting_structure": "a calculated one from the Materials Project"}, "ground_state": {"method": "r²SCAN", "program": "dft", "energy_above_hull_meV_per_atom": 0, "magnetic_order": "ferromagnetic"}, "notes_on_the_results": {"notes": ["Where the gap without exact exchange is narrow or closed, as it is here, HSE06's electronic permittivity can be far off.", "Spin–orbit coupling more than halves the gap in r²SCAN, so these values, which leave it out, may be far off."]}, "run_times": {"this_property": ["HSE06 single point (24 atoms, 16 k-points, spin-polarised): 2.9 min on 16 vCPUs (Intel Xeon).", "HSE06 DFPT permittivity and Born charges with their ground state (24 atoms, 16 k-points, further k-points of its own for the field's response, spin-polarised): 40 min on 32 vCPUs (Intel Xeon).", "Together these used 22 vCPU-hours."]}}